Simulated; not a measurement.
{"step": "MoI4* → MoI3* + I*", "covered_by": "B*, 26 in the cell, or 23.2 a nm²", "face": "Mo(110)", "about": "Part of a network of reactions for the thermal atomic layer deposition of Mo on itself. The slab was cut from the crystal at rev-vdW-DF2's lattice (a = 3.149 Å), and is 6.7 Å thick, with its lowest 50% of atoms held. In rev-vdW-DF2's tests of this slab with Cl, CO and an adatom, a finer k-mesh than the energies' moved an energy of adsorption by up to 0.03 eV (1.5%), a wider cell (where the site was the same) by 0.02 eV (0.8%), and more held layers by 0.02 eV (0.9%), where the percentages are of those energies' mean size. ", "method": "Plane-wave PAW DFT in our DFT code. rev-vdW-DF2 made the structures and vibrations, from starts that learned potentials proposed, and r²SCAN+rVV10, optB88-vdW and RPBE are single points on those structures. optB88-vdW is close kin to rev-vdW-DF2, so their agreement shows little. RPBE has no dispersion, so it binds large fragments too weakly, to the slab and to each other. A star marks what is adsorbed. Energies are electronic, with no zero-point energy unless they say so. PET-MAD ran with D3 dispersion. The slab is Mo64, with its lowest 32 atoms held, in a cell of 1.12 nm² by 25 Å, with a dipole correction. Its k-mesh is 2×2 shifted for structures and 3×3 for energies, which are extrapolated from a Gaussian smearing of 0.2 eV. Each energy had a search for lower electronic states. rev-vdW-DF2's also tested for a magnet, and the other methods have spin only where it found one. In a bond or a structure the slab's atoms are marked (s) and the layer's (l), and z is from the slab's highest atom under the layer alone. Atoms count as bonded within 1.22 times the sum of their covalent radii plus 0.1 Å, and hollows of different stacking aren't told apart. Wavenumbers are with the slab held still, so by the reduced mass the stretch of a bond to one of its atoms is too low, by up to about half where that atom is much the lighter. The layer is held still too, so the stretch of a heavy atom's bond to one of its light atoms can be several times too low. The layer serves as the surface. Its atoms stay near their places in the lowest arrangement found in which all touch the slab, and none of the slab's moves by over about 1.8 Å. Each energy is taken against that layer alone. Whatever the equation names is added to the whole layer. Whether such a layer would form, or last at a process's temperature, isn't tested here. Each reactant and product is at its lowest found, in a cell of its own with the whole layer.", "the_layer_alone_in_rev-vdW-DF2": {"copies_by_their_bonds": {"B to 3 Mo": 22, "B to 4 Mo": 4}, "contacts_of_bonding_length_between_copies": {"B–B": 40}}, "search": "The learned potential PET-MAD began 18 scans and 40 guesses with the bonds half made, and refined the lowest. DFT tried 2 of its lowest paths, and a lower one may exist. Moves between sites are taken to be faster than the step.", "known_errors": ["Against 15 barriers of small molecules on Ru, Rh, Ir and NiAl, derived from measurements (three are those of functionals that match molecular beams, one of them RPBE), the mean absolute error was 0.41 eV (46% of the mean size) in rev-vdW-DF2, 0.50 (55%) in r²SCAN+rVV10, 0.35 (39%) in optB88-vdW and 0.16 (18%) in RPBE. On average rev-vdW-DF2 put the 7 from the gas 0.56 eV (77%) too low, the 5 splittings on the surface 0.29 eV (31%) too low and the 3 recombinations 0.28 eV (22%) too high. In rev-vdW-DF2, 29 differences between them of over 0.2 eV (0.87 on average) were 58% off, and 86% had the right sign. So rev-vdW-DF2 missed our pass mark (0.2 eV and 25%, with differences under 50% off and 85% right in sign). RPBE met it. Trends between faces are barely tested. No measured case had a halogen, a precursor or a large ligand, or was on Mo or a silicide.", "In all 26 whole reactions that were checked against tabulated enthalpies (of metal halides, carbonyls and RuO₄), all four methods put the way from the gaseous precursor to the film too far uphill, by a mean 1.6 to 1.9 eV a molecule (47% to 57% of the mean size). Their spread doesn't show this error, and how it's shared among the steps is unknown.", "That check is of clean faces. Among spectators only two values were checked, water's binding among O on Ru and CO's barrier to burning among O on Rh (with 0.44 of a layer, against the measured 0.5), and the mean absolute error was 0.18 eV (20% of the mean size) in rev-vdW-DF2, 0.33 (37%) in r²SCAN+rVV10, 0.18 (21%) in optB88-vdW and 0.27 (30%) in RPBE. These are too few for a pass.", "A lower arrangement may exist. A fragment that is no step's reactant has seldom had such a start.", "Of 161 random states and tops on covered faces, a search twice as long from another seed found one lower by over 0.1 eV for 29 (18%), by 1.12 eV at most, and only a higher one for 25. It found one for 1 of the 2 that had none.", "In 14 random cases with no spin in the narrower cells, VASP's r²SCAN+rVV10 gave the saddles' heights over their two ends within 0.008 eV of this program's on average (1.0% of their mean size), and 0.04 eV at worst."], "outcome": "The top is a saddle that was converged on DFT's forces, with a negative curvature along its mode. DFT relaxations from its two sides gave the structures before and after it. Those could stop at 0.05 eV/Å, so either may be a shelf and no true minimum. The saddle's mode hardly changes the reacting Mo–I distance, so it's mainly another motion, such as a turn, a slide or an approach to the slab.", "top_above_the_reactants_eV": {"covered": {"rev-vdW-DF2": 0.06, "r²SCAN+rVV10": 0.08, "optB88-vdW": 0.08, "RPBE": 0.07, "range": "0.02 eV, of values near zero (0.02 eV without RPBE)"}}, "top_above_the_free_molecule_eV": {"covered": {"rev-vdW-DF2": -4.23, "r²SCAN+rVV10": -3.9, "optB88-vdW": -3.91, "RPBE": -1.97, "range": "2.26 eV, 65% of their mean size (0.33 eV without RPBE)", "signs": "agree"}}, "rates": {"about": "By transition-state theory, at kT/h over the highest in free energy of the top and the two sides, with no tunnelling, diffusion or count of equivalent paths. Where two fragments meet, a constant is per site, and is to be multiplied by both coverages. The adsorbate's atoms vibrate harmonically on a rigid slab, with imaginary modes and those under 50 cm⁻¹ raised to that, which understates the entropy of what is loosely bound. They leave out the layer's own vibrations and the entropy of its arrangements. The products apart have no energy here, so no rise to them is counted.", "°C": [200, 300, 400], "forward": {"rev-vdW-DF2_zero_point_change_to_the_top_eV": 0.0, "rev-vdW-DF2_prefactor_over_the_top_at_300_°C_per_s": "1.2e+12", "log10_rate_constant_per_s": {"rev-vdW-DF2": [11.5, 11.6, 11.7], "r²SCAN+rVV10": [11.3, 11.4, 11.5], "optB88-vdW": [11.2, 11.4, 11.5], "RPBE": [11.3, 11.4, 11.5], "range": [0.3, 0.2, 0.2], "range_without_RPBE": [0.3, 0.2, 0.2]}}, "from_the_gas": {"about": "Of an ideal gas that is trapped at every collision, and then either leaves or takes this step, on 15 sites a nm².", "collisions_per_site_and_s_at_10_Pa": [3300.0, 3000.0, 2800.0], "log10_chance_per_collision": {"rev-vdW-DF2": [0.0, 0.0, 0.0], "r²SCAN+rVV10": [0.0, 0.0, 0.0], "optB88-vdW": [0.0, 0.0, 0.0], "RPBE": [0.0, 0.0, 0.0], "range": [0.0, 0.0, 0.0], "range_without_RPBE": [0.0, 0.0, 0.0]}}}, "in_rev-vdW-DF2": {"apart": {"MoI4*": "Mo to 6 B and 1 Mo; I to 1 B (×2)", "I*": "I to 1 B"}, "along_the_path": {"before": {"eV_against_the_top_on_the_structures_mesh": -0.06, "parting_Mo1–I2_Å": 2.77, "bonded": "Mo to 6 B and 1 Mo; I to 1 B (×2)"}, "top": {"eV_against_the_top_on_the_structures_mesh": 0.0, "parting_Mo1–I2_Å": 2.91, "bonded": "Mo to 6 B and 1 Mo; I to 1 B (×2)"}, "after": {"eV_against_the_top_on_the_structures_mesh": -0.42, "parting_Mo1–I2_Å": 4.27, "bonded": "Mo to 6 B and 1 Mo; I to 2 B; I to 1 B (×2)"}}, "at_the_top": {"bonds_to_the_slab_Å": {"Mo1–B(l)": [2.27, 2.29, 2.3, 2.31, 2.33, 2.33], "Mo1–Mo(s)": [3.1], "I3–B(l)": [2.3], "I5–B(l)": [2.29]}, "own_bonds_Å": {"Mo1–I2": 2.91, "Mo1–I3": 2.94, "Mo1–I4": 2.73, "Mo1–I5": 2.9}, "bader_charge_e": 0.37, "bader_charges_e": {"Mo1": 1.05, "I2": -0.2, "I3": -0.06, "I4": -0.33, "I5": -0.09}, "work_function_eV": {"the_layer_alone": 5.95, "with_it": 5.72}, "wavenumbers_cm-1": "18i 29 45 57 62 71 83 88 100 112 115 125 186 223 238", "structure_Å": "Mo1 0.00 0.00 3.00; I2 0.99 2.40 4.33; I3 -2.43 1.57 3.48; I4 -0.79 -1.13 5.36; I5 2.39 -1.55 3.56; Mo(s) 0.03 -0.03 -0.10; B(l) 1.65 0.76 1.55; B(l) 0.23 1.75 1.55; B(l) -0.17 -1.83 1.60; B(l) -1.58 -0.82 1.59; B(l) 1.47 -1.04 1.52; B(l) -1.42 1.01 1.50"}}, "run_times": ["a search for a fragment's layers with the learned potential PET-MAD (90 atoms): 1,291 s on 16 vCPUs (AMD EPYC).", "anneals by molecular dynamics, and relaxations with a learned potential, and not DFT (90 atoms): 108 s on one shared H100.", "relaxations with a learned potential, and not DFT (90 atoms): 1 s on one shared H100.", "rev-vdW-DF2 relaxation of a slab in our DFT code, 5 runs (90 atoms): 45 to 154 s each on 16 vCPUs (AMD EPYC, Intel Xeon).", "rev-vdW-DF2 single point on a slab in our DFT code, with a search for lower electronic states, 4 runs (90 to 95 atoms): 34 to 449 s each on 16 vCPUs (AMD EPYC, Intel Xeon).", "a search for a fragment's poses with the learned potential PET-MAD (95 atoms): 753 s on 16 vCPUs (Intel Xeon).", "a search for a step's saddles with the learned potential PET-MAD (95 atoms): 972 s on 16 vCPUs (Intel Xeon).", "rev-vdW-DF2 search for a saddle and its ends in our DFT code, with the learned potential PET-MAD choosing the steps (95 atoms): 733 s on 16 vCPUs (AMD EPYC).", "r²SCAN+rVV10 single point on a slab in our DFT code, with a search for lower electronic states, 2 runs (90 to 95 atoms): 260 to 268 s each on 16 vCPUs (AMD EPYC, Intel Xeon).", "optB88-vdW single point on a slab in our DFT code, with a search for lower electronic states, 2 runs (90 to 95 atoms): 79 to 223 s each on 16 vCPUs (Intel Xeon).", "RPBE single point on a slab in our DFT code, with a search for lower electronic states, 2 runs (90 to 95 atoms): 51 to 146 s each on 16 vCPUs (AMD EPYC, Intel Xeon).", "rev-vdW-DF2 force constants of an adsorbate by finite differences in our DFT code (95 atoms): 856 s on 16 vCPUs (Intel Xeon)."]}